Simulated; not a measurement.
{"defect": "a vacancy of Si", "passivant": "2 H", "place": "0.9 Å into the Si₀.₇₅Ge₀.₂₅ from interface 1, strained Si₀.₇₅Ge₀.₂₅(001) under SiO₂", "stack": "SiO₂ on strained Si₀.₇₅Ge₀.₂₅(001)", "series": ["H at one Si vacancy (at Si104, a vacancy of Si) in a stack of SiO₂ on strained Si₀.₇₅Ge₀.₂₅(001), by the number of passivating atoms"], "model": "The clean cell has 208 atoms and is 10.9 × 10.9 Å in the plane. It repeats 18 Å of Si₀.₇₅Ge₀.₂₅ and 12 Å of amorphous SiO₂, with no vacuum. In the plane the Si₀.₇₅Ge₀.₂₅ has r²SCAN's lattice constant of Si (a = 5.444 Å). The alloy is ordered, but its atoms that bond to the film's anions are all Si, and so are those that bear H. Its band edges are those of a 16-atom cell of another order, which in r²SCAN lay within 0.06 eV (about 10% of the gap) of the mean of six random 64-atom ones. The film is one small, fully bonded network of about 2.2 g/cm³, which stands in for the glass. The channel's atoms with one, two and three bonds to O number 2, 5 and 2 at interface 1, and 2, 5 and 0 at interface 2. The cell has the bonds of a model of SiO₂ on Si(001). That is one of 48 networks that were annealed by switching bonds under a model of springs, with six H atoms on chosen sorts of site. The learned potential PET-MAD relaxed the lowest, and r²SCAN chose among eight for a low energy, a clean gap, a small field in the channel and a usual density. The cell was aged until 47 anneals and pushes with PET-MAD proposed nothing that r²SCAN put 0.01 eV lower. r²SCAN then relaxed its atoms and its period. A real interface has many local structures, and this is only one. The disorder of so small a cell leaves a built-in field of about 0.5 V/nm in the film, in HSE06, which shifts its levels with depth. The alloy's order has two planes of pure Si and two of half Ge in turn, which a trend with depth will follow. The three planes beside interface 2 have no Ge.", "method": "Plane-wave PAW DFT in our DFT code, with waves that fade out about a cutoff of 510 eV and end at 561, the one k-point (¼, ¼, ¼) and 0.01 eV of Gaussian smearing. The meta-GGA r²SCAN and the screened hybrid HSE06 each relaxed all the atoms, at a fixed lattice. The learned potential PET-MAD, which knows no charge, relaxed 72 starts of the bare defect and 52 with the passivant, and proposed their forms. Rough neutral single points, and then the relaxed states' orbitals, suggested which charges could be stable with the Fermi level between about -1.6 and 2.5 eV on HSE06's scale below. No charge past ±4 was tried, nor past ±2 in a cell that differs from the clean one only by an O atom or an added H. r²SCAN relaxed the likeliest forms, and any that were built by rule, with the charge 0, −1, −2 or −4 when bare and +2, +1, 0, −1 or −2 with the passivant. In each charge that the bare defect or the passivated one held, it also relaxed any new form among the lowest two that another learned potential found from those forms and 32 or more distortions. For the bare and the passivated defect that search had two rounds, whose starts and forms are counted together, repeats included. The second had more and other distortions, and handed up to twice as many forms to r²SCAN. HSE06 relaxed the lowest of them, and further starts. Each charge's lowest state was then solved again with a free spin and a search for lower electronic states. A charge counts only if it stays at the defect, and its periodic images are removed by this study's own solution of Komsa and Pasquarello's model for layered dielectrics. The single points are only of the charges that HSE06 holds. So small a cell can't show a shallow level. A layer's band edges are calculated apart, in the same functional on a k-mesh, and lined up by the potential at its inner atoms. They are the bulk material's, and lack a thin layer's confinement, though a monolayer's are those of the lone sheet. A crystal's have r²SCAN's shift from spin–orbit coupling, which nothing else has, and a glass's lie in the tails of its bands. No energy has vibrations or temperature.", "known_errors": "Against 10 measured activation energies of H₂'s reaction with dangling bonds and of the H's loss, with zero-point terms, HSE06 was 0.35 eV off on average (16% of their size). That missed our marks, but beat predicting no change between like cases. The others' mean misses were: HISS 0.36 eV (17%), r²SCAN 0.39 eV (18%). At the Si and Ge of a channel, its barriers counted from H₂ in the gas were on average 0.33 eV too low (21%), and its energies to free an H atom 0.48 eV too high (18%). Some of the measured barriers count from H₂ dissolved in the oxide, which could move that first error by 0.1 eV (6%) either way. Those are all in Si, SiGe, SiC or SiO₂, and no other material's, passivant's or step's energy was checked. r²SCAN's anharmonic X–H stretches were on average 2.6% from 12 measured ones, some of them on free surfaces. That failed our check, as it did no better between like cases than predicting no change. Against 10 measured levels of dangling bonds at Si and SiC under SiO₂, HSE06 was 0.58 eV off on average (28% of the gap). That failed our check, as it did no better between like cases than predicting no change. On Si its +1/0 levels were on average 0.31 eV too low (28%), and its 0/−1 levels 0.13 eV too high (12%). On SiC those of a C adatom over a second-layer C, which may not be the measured centre, were 2.01 eV too high (62%). Against 46 measured levels of main-group defects in bulk crystals, placed in the middle of such stacks' channels, HSE06 gave a value for 43, and was 0.13 eV off on average (7% of the gap). That missed our marks, but beat predicting no change between like cases. Against 24 measured levels of transition metals placed likewise, HSE06 was 0.18 eV off on average (13% of the gap). That passed our check. Against 9 measured levels in insulators, which are less surely assigned, HSE06 gave a value for 7, and was 0.54 eV off on average (8% of the insulator's calculated gap), mostly too low. That missed our marks, but beat predicting no change between like cases. Against 36 measured valence offsets at insulators, HSE06 was 0.73 eV off on average (36% of their size), mostly too low. That missed our marks, but beat predicting no change between like cases. HSE06's isotropic hyperfine couplings were a median of 22% from 9 measured ones. That missed our marks, but beat predicting no change between like cases. A 4×4 k-mesh moved r²SCAN's formation energies of seven defects by up to 0.03 eV (about 1%) in a stack on Si that is 12 Å wide, and a Si vacancy's by 0.18 eV (about 5%) in one of 11 Å. The search for forms had one round unless the method says two, and it can miss a lower one, above all in a glass. After one round, a harder search put some charge over 0.1 eV lower in r²SCAN in 18 of 70 random defects, by 0.55 eV on average (19% of those formation energies) and up to 1.3. After two, a third round did so in 8 of 50 others, by 0.47 eV on average (23% of those formation energies) and up to 1.0. A state with fewer than two unpaired electrons had our DFT code's light search for lower electronic states, and its standard one lowered none of 180 such states. In 139 defects, VASP's r²SCAN levels on the same structures differed by 0.02 eV on average (0.8% of the first layer's HSE06 gap). In 73 cases drawn at random, a wider search from another seed found a passivated form over 0.1 eV lower in r²SCAN for 21, by up to 3.44 eV (74% of its binding energy). In 69 cases, VASP's r²SCAN binding energy on the same structures differed by 0.03 eV on average (0.5%).", "notes": ["The lone interstitial: In HSE06's charge +1 it brings the new bonds Si55–H209 and Ge61–H209. In HSE06's charge −1 it brings the new bond Si64–H209.", "At a level outside the gap of Si₀.₇₅Ge₀.₂₅, one of the two charges would in time give its carrier to those bands. It stays at the defect here, since this thin cell's gap is wider or its own atoms hold it.", "Bare: In HSE06's charge 0 and −1 a neighbouring Si has moved into the vacant site and left its own, which makes another defect. So a level between such a charge and another joins two different defects.", "Bare: In HSE06 these atoms have left their sites in the clean stack, by up to 3.2 Å: in charge 0 and −1, O107; in charge −2, Si96, Ge103 and O107. The energies and levels of such a charge include that rearrangement.", "Bare: In HSE06's charge −2 the defect's rebonding has left Ge95 short of a bond, about 5 Å away and 2.0 Å into the Si₀.₇₅Ge₀.₂₅ from interface 1, strained Si₀.₇₅Ge₀.₂₅(001) under SiO₂. A carrier on such an atom counts as staying at the defect, but the place given and the model of the images don't follow it there. ", "With the passivant: In HSE06 these atoms have left their sites in the clean stack, by up to 3.1 Å: in charge +1, Si96 and O107; in charge 0, O196. The energies and levels of such a charge include that rearrangement."], "conventions": "Edges, levels and orbitals count from each functional's own valence edge of Si₀.₇₅Ge₀.₂₅, where that layer comes nearest to the bare defect, though a lone interstitial inside that layer counts from the edge at its own place. A built-in field makes that edge vary with depth, which moves any energy that changes the charge. A binding energy is what it takes to remove the passivant, and a reaction energy is negative where passivation gives energy off. An energy at an edge or at mid-gap has the Fermi level there in Si₀.₇₅Ge₀.₂₅, and each defect in its lowest held charge. Atoms keep their numbers in the clean stack, added ones follow those, and z runs across the layers. Each near atom is at its periodic image nearest the defect, so a bond may cross the cell's edge. An IAO charge is an atom's charge in our DFT code's intrinsic atomic orbitals.", "band_edges_eV": {"HSE06": {"Si₀.₇₅Ge₀.₂₅": {"valence": 0.0, "conduction": 0.91}, "amorphous SiO₂": {"valence": -3.75, "conduction": 3.73}}, "HISS": {"Si₀.₇₅Ge₀.₂₅": {"valence": 0.0, "conduction": 1.17}, "amorphous SiO₂": {"valence": -4.27, "conduction": 4.28}}, "TASK": {"Si₀.₇₅Ge₀.₂₅": {"valence": 0.0, "conduction": 0.84}, "amorphous SiO₂": {"valence": -3.57, "conduction": 4.93}}, "r²SCAN": {"Si₀.₇₅Ge₀.₂₅": {"valence": 0.0, "conduction": 0.57}, "amorphous SiO₂": {"valence": -3.15, "conduction": 3.22}}, "G₀W₀ from HSE06, in the bulk crystal, on HSE06's scale, with no like correction to the defect's levels": {"known_error": "G₀W₀'s edges aren't shown to be better than the hybrids'. It has no vertex terms or vibrations, its gap of Si is 1.41 eV, or 26% over the 1.12 measured at room temperature, and a start from r²SCAN made seven crystals' gaps 6 to 15% narrower.", "Si₀.₇₅Ge₀.₂₅": {"valence": -0.55, "conduction": 0.63}}}, "binding_energy_eV": {"against 2 free H atoms": {"with both in charge 0": {"HSE06": 5.74, "HISS": 6.12, "r²SCAN": 5.63}, "at the valence edge": {"HSE06": 5.74, "HISS": 6.12, "r²SCAN": 5.63}, "at mid-gap": {"HSE06": 5.74, "HISS": 6.12, "r²SCAN": 5.63}, "at the conduction edge": {"HSE06": 5.47, "HISS": 5.74, "r²SCAN": 5.51}}, "against 2 separate atoms of interstitial H, as found at one place 8.3 Å into the Si₀.₇₅Ge₀.₂₅": {"at the valence edge, where HSE06 gives that the charge +1": {"HSE06": 3.42, "r²SCAN": 3.54}, "at mid-gap, where HSE06 gives that the charge −1": {"HSE06": 4.33, "r²SCAN": 3.96}, "at the conduction edge, where HSE06 gives that the charge −1": {"HSE06": 3.15, "r²SCAN": 3.27}}}, "effect on the gap of Si₀.₇₅Ge₀.₂₅": {"bare, it has a deep level in the gap; with the passivant, it is neutral across the gap": ["HSE06", "HISS", "TASK", "r²SCAN"]}, "lowest_held_charges_as_the_Fermi_level_rises_through_that_gap": {"bare": {"HSE06": ["0", "−1"], "HISS": ["0", "−1"], "TASK": ["0", "−1"], "r²SCAN": ["0", "−1"]}, "passivated": {"HSE06": ["0"], "HISS": ["0"], "TASK": ["0"], "r²SCAN": ["0"]}}, "charge_transition_levels_eV": {"bare": {"−1/−2": {"HSE06": 1.06, "HISS": 1.26, "TASK": 1.21, "r²SCAN": 0.84}}, "passivated": {"+1/0": {"HSE06": -1.32, "HISS": -1.27, "TASK": -1.77, "r²SCAN": -1.44}}}, "agreement_of_the_functionals": {"spread_of_the_binding_energy_at_mid-gap": "0.49 eV, or 9% of HSE06's binding energy", "all_give_the_reaction_with_the_elements_one_sign": true}, "bare_at_mid-gap_in_HSE06": [{"charge": "0", "net_spin_moment_mu_B": 0, "atoms": [{"atom": "O196", "bonds_angstrom": {"Si131": 1.628, "Si96": 1.631}, "bond_angles_degrees": [142.1], "iao_charge": -0.92, "iao_charge_in_the_clean_stack": -0.91}, {"atom": "O144", "bonds_angstrom": {"Si96": 1.64, "Si101": 1.65}, "bond_angles_degrees": [143.5], "iao_charge": -0.89, "iao_charge_in_the_clean_stack": -0.88}, {"atom": "Si96", "bonds_angstrom": {"O107": 1.63, "O196": 1.631, "O144": 1.64, "Ge103": 2.509}, "bond_angles_degrees": [96.5, 104.1, 105.4, 109.3, 113.5, 126.6], "iao_charge": 1.44, "iao_charge_in_the_clean_stack": -0.08}, {"atom": "Si89", "bonds_angstrom": {"O107": 1.673, "Si86": 2.339, "Si83": 2.345, "Si97": 2.387}, "bond_angles_degrees": [95.3, 101.4, 107.9, 110.0, 117.7, 123.9], "iao_charge": 0.47, "iao_charge_in_the_clean_stack": 0.47}, {"atom": "Si87", "bonds_angstrom": {"Si79": 2.327, "Si78": 2.343, "Ge93": 2.5}, "bond_angles_degrees": [103.4, 105.8, 106.0], "iao_charge": -0.03, "iao_charge_in_the_clean_stack": 0.02}, {"atom": "Si88", "bonds_angstrom": {"Si80": 2.332, "Si75": 2.351, "Ge91": 2.5}, "bond_angles_degrees": [102.3, 105.9, 110.0], "iao_charge": 0.03, "iao_charge_in_the_clean_stack": 0.03}, {"atom": "Si97", "bonds_angstrom": {"O197": 1.625, "O108": 1.644, "Si102": 2.383, "Si89": 2.387}, "bond_angles_degrees": [104.8, 108.2, 109.9, 110.4, 110.6, 112.8], "iao_charge": 1.04, "iao_charge_in_the_clean_stack": 1.44}, {"atom": "O107", "bonds_angstrom": {"Si96": 1.63, "Si89": 1.673}, "bond_angles_degrees": [139.5], "iao_charge": -0.89, "iao_charge_in_the_clean_stack": -0.92}], "distances_across_the_defect_angstrom": {"O196–Si96": 1.63, "O144–Si96": 1.64, "O196–O144": 2.67, "Si96–Si89": 3.1, "O144–Si89": 3.42, "O196–Si89": 3.8}, "new_bonds_angstrom": {"Si89–Si97": 2.39, "Si96–O107": 1.63, "Si96–O144": 1.64, "Si96–O196": 1.63}, "broken_bonds_angstrom": {"Si87–Si96": 3.54, "Si88–Si96": 3.93, "Si97–O107": 3.49}, "largest_move_of_a_host_atom_angstrom": {"within 5 Å": 3.05, "beyond": 0.16}, "localised_orbitals": [{"eV": 0.8, "spin": "both", "filling": 0.0, "share_on_the_near_atoms": 0.51, "largest_shares": {"Si88": 0.22, "Si87": 0.19, "Ge91": 0.05, "Ge93": 0.05}}], "included_correction_for_periodic_images_eV": 0.0}], "passivated_in_HSE06": [{"charge": "+1", "net_spin_moment_mu_B": 1, "atoms": [{"atom": "H209", "bonds_angstrom": {"Si88": 1.489}, "iao_charge": -0.1}, {"atom": "H210", "bonds_angstrom": {"O144": 1.01}, "iao_charge": 0.4}, {"atom": "O196", "bonds_angstrom": {"Si96": 1.62, "Si131": 1.64}, "bond_angles_degrees": [142.3], "iao_charge": -0.92, "iao_charge_in_the_clean_stack": -0.91}, {"atom": "O144", "bonds_angstrom": {"H210": 1.01, "Si96": 1.778, "Si101": 1.828}, "bond_angles_degrees": [104.1, 109.8, 134.5], "iao_charge": -0.74, "iao_charge_in_the_clean_stack": -0.88}, {"atom": "Si96", "bonds_angstrom": {"O107": 1.602, "O196": 1.62, "O144": 1.778, "Ge103": 2.475}, "bond_angles_degrees": [99.5, 100.2, 104.9, 106.7, 108.3, 134.4], "iao_charge": 1.39, "iao_charge_in_the_clean_stack": -0.08}, {"atom": "Si89", "bonds_angstrom": {"O107": 1.684, "Si86": 2.324, "Si83": 2.351, "Si97": 2.376}, "bond_angles_degrees": [97.1, 103.8, 107.6, 108.0, 114.7, 123.2], "iao_charge": 0.45, "iao_charge_in_the_clean_stack": 0.47}, {"atom": "Si87", "bonds_angstrom": {"Si79": 2.317, "Si78": 2.337, "Ge93": 2.398}, "bond_angles_degrees": [107.4, 110.9, 115.0], "iao_charge": -0.04, "iao_charge_in_the_clean_stack": 0.02}, {"atom": "Si88", "bonds_angstrom": {"H209": 1.489, "Si80": 2.33, "Si75": 2.354, "Ge91": 2.393}, "bond_angles_degrees": [104.5, 108.8, 109.8, 110.1, 110.6, 112.7], "iao_charge": 0.14, "iao_charge_in_the_clean_stack": 0.03}], "distances_across_the_defect_angstrom": {"O196–Si96": 1.62, "O144–Si96": 1.78, "O196–O144": 2.7, "Si96–Si89": 3.18, "O144–Si89": 3.7, "O196–Si89": 3.76}, "new_bonds_angstrom": {"Si88–H209": 1.49, "Si89–Si97": 2.38, "Si96–O107": 1.6, "Si96–O144": 1.78, "Si96–O196": 1.62, "O144–H210": 1.01}, "broken_bonds_angstrom": {"Si87–Si96": 3.62, "Si88–Si96": 4.04, "Si97–O107": 3.44}, "largest_move_of_a_host_atom_angstrom": {"within 5 Å": 3.08, "beyond": 0.15}, "hirshfeld_spins": {"Si87": 0.49}, "hyperfine_couplings_MHz": [{"atom": "Si87", "isotope": "Si-29", "isotropic": -273.4, "principal_values": [-401.4, -209.7, -208.9]}, {"atom": "Si82", "isotope": "Si-29", "isotropic": -13.2, "principal_values": [-25.0, -7.6, -6.8]}, {"atom": "H209", "isotope": "H-1", "isotropic": 12.9, "principal_values": [8.2, 9.0, 21.4]}, {"atom": "Ge69", "isotope": "Ge-73", "isotropic": -8.7, "principal_values": [-13.8, -6.2, -6.0]}], "localised_orbitals": [{"eV": 0.67, "spin": "down", "filling": 0.0, "share_on_the_near_atoms": 0.49, "largest_shares": {"Si87": 0.36}}], "included_correction_for_periodic_images_eV": 0.08}, {"charge": "0", "net_spin_moment_mu_B": 0, "atoms": [{"atom": "H209", "bonds_angstrom": {"Si131": 1.47}, "iao_charge": -0.2}, {"atom": "H210", "bonds_angstrom": {"O144": 0.966}, "iao_charge": 0.39}, {"atom": "O196", "bonds_angstrom": {"Si89": 1.663, "Si96": 1.676}, "bond_angles_degrees": [144.6], "iao_charge": -0.88, "iao_charge_in_the_clean_stack": -0.91}, {"atom": "O144", "bonds_angstrom": {"H210": 0.966, "Si101": 1.627}, "bond_angles_degrees": [119.0], "iao_charge": -0.83, "iao_charge_in_the_clean_stack": -0.88}, {"atom": "Si96", "bonds_angstrom": {"O196": 1.676, "Si88": 2.356, "Si87": 2.361, "Ge103": 2.454}, "bond_angles_degrees": [102.5, 103.8, 106.3, 112.5, 114.3, 117.0], "iao_charge": 0.56, "iao_charge_in_the_clean_stack": -0.08}, {"atom": "Si89", "bonds_angstrom": {"O107": 1.617, "O196": 1.663, "Si83": 2.325, "Si86": 2.341}, "bond_angles_degrees": [103.3, 109.4, 110.4, 110.8, 111.3, 111.3], "iao_charge": 1.04, "iao_charge_in_the_clean_stack": 0.47}, {"atom": "Si131", "bonds_angstrom": {"H209": 1.47, "O190": 1.613, "O204": 1.622, "O191": 1.635}, "bond_angles_degrees": [107.2, 107.9, 108.0, 109.6, 110.4, 113.6], "iao_charge": 1.58, "iao_charge_in_the_clean_stack": 1.83}], "distances_across_the_defect_angstrom": {"O196–Si89": 1.66, "O196–Si96": 1.68, "O196–O144": 2.78, "Si96–Si89": 3.18, "O144–Si89": 3.44, "O144–Si96": 3.61}, "new_bonds_angstrom": {"Si89–O196": 1.66, "Si96–O196": 1.68, "Si131–H209": 1.47, "O144–H210": 0.97}, "broken_bonds_angstrom": {"Si131–O196": 3.82}, "largest_move_of_a_host_atom_angstrom": {"within 5 Å": 2.36, "beyond": 0.52}, "included_correction_for_periodic_images_eV": 0.0, "near_atoms_angstrom": {"H210": [-0.6, 0.88, -0.31], "H209": [0.49, -1.03, 0.89], "O196": [0.21, -0.16, -1.58], "O144": [-1.1, 1.52, 0.21], "Si96": [-0.92, -1.32, -2.01], "O107": [1.92, 1.61, -0.82], "Si89": [1.32, 0.93, -2.16], "Si131": [1.26, -2.09, 1.54], "Ge103": [-2.22, -2.33, -0.19], "Si101": [-2.14, 2.51, -0.54], "O190": [2.6, -2.42, 0.7], "Si97": [2.18, 3.1, -0.24], "O204": [1.74, -1.55, 3.0], "O191": [0.32, -3.43, 1.61], "O192": [2.2, 1.11, 3.2], "Si87": [-2.45, -0.09, -3.31], "O179": [-0.01, 0.03, 4.12], "Si134": [1.58, -0.22, 3.9], "Si125": [-1.3, -3.63, 1.72], "Si86": [0.26, 2.57, -3.45], "Si88": [0.32, -2.86, -3.29], "Ge93": [-3.76, 1.28, -1.83], "O171": [-2.77, 3.4, 0.65], "Si83": [2.98, -0.15, -3.38], "Si94": [-1.04, 3.92, -2.05]}}], "hydrogen's_vibrations_in_r²SCAN": {"charge": "0", "stretches_with_only_that_bond's_atoms_moving_per_cm": [{"bond": "Si131–H209", "length_angstrom": 1.471, "with_H": {"harmonic": 2283, "anharmonic_fundamental": 2221}, "with_D": {"harmonic": 1642, "anharmonic_fundamental": 1610}}, {"bond": "O144–H210", "length_angstrom": 0.969, "with_H": {"harmonic": 3606, "anharmonic_fundamental": 3354}, "with_D": {"harmonic": 2625, "anharmonic_fundamental": 2492}}], "harmonic_modes_of_its_H_with_all_other_atoms_held_per_cm": [612, 823, 866, 883, 2248, 3498], "their_zero_point_energy_eV": {"H": 0.554, "D": 0.392}}, "higher_forms_with_the_passivant": {"charge +1": {"r²SCAN": [{"eV_higher": 0.05, "net_spin_moment_mu_B": 1, "new_bonds_angstrom": {"Si88–H209": 1.49, "Si89–Si97": 2.38, "Si96–O107": 1.61, "Si96–O144": 1.81, "Si96–O196": 1.63, "O144–H210": 0.99}, "broken_bonds_angstrom": {"Si87–Si96": 3.66, "Si88–Si96": 4.07, "Si97–O107": 3.47}}, {"eV_higher": 1.7, "net_spin_moment_mu_B": 1, "new_bonds_angstrom": {"Si89–Si97": 2.38, "Si96–O107": 1.65, "Si96–O144": 1.69, "O196–H209": 0.96, "O197–H210": 1.01}, "broken_bonds_angstrom": {"Si88–Si96": 3.53, "Si97–O107": 3.52}}, {"eV_higher": 2.87, "net_spin_moment_mu_B": 1, "new_bonds_angstrom": {"Si89–Si97": 2.38, "Si96–O107": 1.63, "Si96–O144": 1.65, "Si96–O196": 1.71, "O190–H210": 0.98, "O197–H209": 0.98}, "broken_bonds_angstrom": {"Si87–Si96": 3.29, "Si88–Si96": 3.72, "Si97–O107": 3.43}}]}, "charge 0": {"r²SCAN": [{"eV_higher": 0.66, "net_spin_moment_mu_B": 0, "new_bonds_angstrom": {"Si83–H210": 1.47, "Si89–Si96": 2.44, "Si89–O144": 1.67, "O196–H209": 0.96}, "broken_bonds_angstrom": {"Si83–Si89": 3.73}}, {"eV_higher": 0.79, "net_spin_moment_mu_B": 0, "new_bonds_angstrom": {"Si89–Si96": 2.53, "Ge103–O196": 1.81, "Si125–O196": 1.6, "Si131–H209": 1.47, "O144–H210": 0.97}, "broken_bonds_angstrom": {"Ge103–Si125": 3.3, "Si131–O196": 3.19}}, {"eV_higher": 0.91, "net_spin_moment_mu_B": 0, "new_bonds_angstrom": {"Si89–Si96": 2.55, "O144–H210": 0.97, "O196–H209": 0.97}}, {"eV_higher": 1.06, "net_spin_moment_mu_B": 0, "new_bonds_angstrom": {"Si89–H210": 1.51, "Si96–O196": 1.7, "O144–H209": 0.96}}, {"eV_higher": 1.54, "net_spin_moment_mu_B": 0, "new_bonds_angstrom": {"Si88–H209": 1.48, "Si89–Si97": 2.37, "Si96–O107": 1.62, "Si96–O144": 1.83, "Si96–O196": 1.68, "O144–H210": 1.0}, "broken_bonds_angstrom": {"Si87–Si96": 2.93, "Si88–Si96": 3.82, "Si97–O107": 3.41}}, {"eV_higher": 2.06, "net_spin_moment_mu_B": 0, "new_bonds_angstrom": {"Si89–H210": 1.64, "Si96–H210": 1.72, "O196–H209": 1.0}}, {"eV_higher": 2.11, "net_spin_moment_mu_B": 0, "new_bonds_angstrom": {"Si83–O107": 1.64, "Si89–Si96": 2.63, "Si89–Si97": 2.41, "O144–H210": 0.97, "O196–H209": 0.96}, "broken_bonds_angstrom": {"Si83–Si89": 3.09, "Si97–O107": 2.98}}]}}, "charges_tried_and_not_held_with_the_passivant": {"r²SCAN": {"−2": "an electron lay in the stack's own empty states, wholly or in part"}}, "run_times": ["r²SCAN relaxation in our DFT code, 64 runs (207 to 209 atoms): 37 to 760 s each on 16 vCPUs (AMD EPYC, AMD EPYC 9755, AMD EPYC 9R45, Intel Xeon, Intel Xeon 6975P-C, Intel Xeon Platinum 8488C).", "search of the defect's forms with the learned potential PET-MAD, 6 runs (207 to 209 atoms): 221 to 531 s each on 16 vCPUs (AMD EPYC, Intel Xeon).", "r²SCAN single point with a search for lower states in our DFT code, 7 runs (207 to 209 atoms): 89 to 239 s each on 16 vCPUs (AMD EPYC, AMD EPYC 9755, AMD EPYC 9R45, Intel Xeon 6975P-C).", "r²SCAN rough single points on the proposed forms in our DFT code, 18 runs (207 to 209 atoms): 49 to 205 s each on 16 vCPUs (AMD EPYC, AMD EPYC 9755, Intel Xeon, Intel Xeon 6975P-C).", "relaxations with a learned potential, and not DFT, 18 runs (207 to 209 atoms): 4 to 13 s each on one shared H100.", "HSE06 relaxation in our DFT code, 11 runs (207 to 209 atoms): 219 to 1,357 s each on 16 vCPUs (AMD EPYC, AMD EPYC 9755, AMD EPYC 9R45, Intel Xeon, Intel Xeon 6975P-C).", "HSE06 single point with a search for lower states in our DFT code, 3 runs (208 to 209 atoms): 31 to 34 s each on one H100.", "HSE06 single point with a search for lower states in our DFT code, 6 runs (207 to 209 atoms): 488 to 1,226 s each on 32 vCPUs (AMD EPYC, AMD EPYC 9755, Intel Xeon).", "HISS single point with a search for lower states in our DFT code, 3 runs (207 atoms): 510 to 951 s each on 32 vCPUs (AMD EPYC, AMD EPYC 9755, Intel Xeon).", "HISS single point with a search for lower states in our DFT code (208 atoms): 58 s on one H200.", "TASK single point with a search for lower states in our DFT code, 4 runs (207 to 208 atoms): 91 to 315 s each on 16 vCPUs (AMD EPYC, AMD EPYC 9755, Intel Xeon 6975P-C).", "r²SCAN relaxation in our DFT code, 39 runs (208 to 209 atoms): 10 to 34 s each on one H100.", "r²SCAN single point with a search for lower states in our DFT code, 8 runs (209 atoms): 10 to 27 s each on one H100.", "HSE06 relaxation in our DFT code, 4 runs (209 atoms): 16 to 44 s each on one H100.", "HISS single point with a search for lower states in our DFT code, 2 runs (209 atoms): 49 to 60 s each on one H100.", "TASK single point with a search for lower states in our DFT code, 2 runs (209 atoms): 11 to 13 s each on one H100.", "r²SCAN displacements of hydrogen in our DFT code (209 atoms): 944 s on 16 vCPUs (Intel Xeon 6975P-C)."]}